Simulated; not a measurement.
{"formula": "LaMg2Ni", "space_group": "Cmcm", "property": "electric field gradients and quadrupole couplings", "method": {"name": "r²SCAN", "program": "our DFT code", "known_error": "In our tests on 74 crystals, 83 quadrupole couplings of various elements lay typically 10% from the measured ones, and within 25% four times in five, though small ones can be far off."}, "notes": ["The gradients are for atoms at rest. Vzz is the tensor's principal value of largest size. A coupling is the size of eQVzz/h, for the isotope's tabulated quadrupole moment Q (Stone, IAEA, INDC(NDS)-0833, 2021).", "The gradient at Ni is less sure than the known error says. In our repeats of gradients over 0.3 × 10²¹ V/m² that passed our other checks, our DFT code's and VASP's sizes differed by over a quarter at 17 of 48 sites of Ni and 12 of 44 of Ir, against 4% of all others."], "caution": "Some of these results are doubtful; see the notes after them.", "values": {"sites": {"La": {"Vzz_1e21_V_per_m2": -4.86, "asymmetry": 0.01, "Vzz_axis": "along a", "isotope": "139La", "quadrupole_coupling_size_MHz": 24.2, "highest_NQR_line_MHz": 5.19}, "Mg": {"Vzz_1e21_V_per_m2": -0.6, "asymmetry": 0.9, "isotope": "25Mg", "quadrupole_coupling_size_MHz": 2.88, "highest_NQR_line_MHz": 0.775}, "Ni": {"Vzz_1e21_V_per_m2": 6.61, "asymmetry": 0.3, "isotope": "61Ni", "quadrupole_coupling_size_MHz": 25.9, "highest_NQR_line_MHz": 13.1}}}, "structure": {"cell": {"a": 4.306, "b": 10.081, "c": 8.225}, "sites": [["La", "4c", 0, 0.0549, 0.25], ["Mg", "8f", 0, 0.3424, 0.0547], ["Ni", "4c", 0, 0.7816, 0.25]], "relaxed_in": "r²SCAN", "starting_structure": "a measured one from the Crystallography Open Database"}, "ground_state": {"method": "r²SCAN", "program": "our DFT code", "energy_above_hull_meV_per_atom": 0, "magnetic_order": "none"}, "notes_on_the_results": {"notes": ["At Mg and Ni, a coarser mesh of k-points may change the gradient by up to a quarter, or by 0.04 × 10²¹ V/m² where it is small.", "Where the asymmetry is near 1, Vzz's sign and axis say little."]}, "run_times": {"this_property": ["Our DFT code, r²SCAN single point with electric field gradients, 2 runs (8 atoms): 8 s (1,024 k-points) and 12 s (2,240 k-points) on 16 vCPUs (AMD EPYC)."]}}